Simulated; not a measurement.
{"formula": "LaCu6", "space_group": "Pnma", "property": "orbital make-up of the electronic states", "method": {"name": "r²SCAN, with Löwdin's projections of the states", "program": "our DFT code", "known_error": "In our tests on 61 crystals, our DFT code and VASP agreed within 0.05 eV on a centre and 1 point on a share nine times in ten, but another choice of orbitals often changes a share by 10 to 60% of itself, and typically moves a centre by 0.1 eV, or by 0.3 for an early metal's d and 0.7 for a metal's p."}, "notes": ["Our DFT code projects the states on free atoms' orbitals, made orthogonal by Löwdin's method, and our own script averages over energy, so counts and shares are approximate.", "A shell's centre is the mean energy of the middle 80% of its filled states, over all its element's atoms, and its marks are the means around their 10% and 90% points. Its count includes its share of the bonds, so a formally empty shell has one too.", "Energies are from the Fermi level, and states are counted down to −12 eV, or −17 for La 5d. A shell may have gaps between its marks, so its centre is a mean and needn't be a level. Weight in a distant band can pull a mark far out, and the centre too.", "Densities of states are of both spins, and are converged to about 5%, except beside narrow peaks and in dips. Those at the Fermi level are averaged over about 0.1 eV, so beside a steep edge they take in its tail.", "The d shell of La is wide enough to take in part of the neighbours' states, so its weight in the filled states and at the Fermi level can be too high.", "The f shell of La is empty in the free atom, so its count is mixed in from other states, and its weight in the filled states and at the Fermi level depends much on the projection.", "The remaining notes are on the crystal's structure and ground state.", "A measured crystal that otherwise matches it is reported with a distortion to a lower symmetry, which the calculated one lacks."], "caution": "Some of these results are doubtful; see the notes after them.", "structure": {"cell": {"a": 8.071, "b": 5.095, "c": 10.137}, "sites": [["La", "4c", 0.2382, 0.25, 0.0635], ["Cu", "4c", 0.0992, 0.25, 0.5155], ["Cu", "4c", 0.1801, 0.25, 0.7547], ["Cu", "4c", 0.3503, 0.25, 0.3591], ["Cu", "4c", 0.4347, 0.25, 0.6012], ["Cu", "8d", 0.0653, 0.0038, 0.3099]], "relaxed_in": "r²SCAN", "starting_structure": "a calculated one from the Materials Project"}, "values": {"filled_shells": {"La 5d": {"electrons_per_atom": 2.7, "centre_eV": -2.74, "lower_mark_eV": -5.3, "upper_mark_eV": -0.3}, "La 4f": {"electrons_per_atom": 0.2, "centre_eV": -2.3, "lower_mark_eV": -4.2, "upper_mark_eV": -0.2}, "Cu 3d": {"electrons_per_atom": 9.7, "centre_eV": -2.99, "lower_mark_eV": -4.2, "upper_mark_eV": -1.9}}, "states_at_the_fermi_level_per_eV_per_atom": 0.43, "mean_states_per_eV_per_atom_in_ranges_from_the_fermi_level": {"−1.5 to 0 eV": 0.44, "−0.3 to 0 eV": 0.42, "0 to 0.3 eV": 0.37, "0 to 1.5 eV": 0.38}, "shares_at_the_fermi_level_percent": {"La 5d": 28, "Cu 3d": 20, "La 4f": 4, "the rest": 48}, "states_at_the_fermi_level_per_eV_per_atom_of_its_element": {"La 5d": 0.85, "La 4f": 0.11, "Cu 3d": 0.1}}, "ground_state": {"method": "r²SCAN", "program": "our DFT code", "energy_above_hull_meV_per_atom": 12, "magnetic_order": "none"}, "notes_on_the_results": {"notes": ["Within 1.5 eV of the Fermi level the density of states, per eV and atom and averaged over about 0.1 eV, is highest (0.59) at −1.25 eV. Within 1.5 eV of the Fermi level it is lowest (0.26) at +1.20 eV.", "The rest of the states lies in shells that aren't named, such as most elements' outer s, or in no orbital, as between the atoms. At the Fermi level it is so large that the named shells are a poor description. Most metals' empty p shells aren't projected on, so their neighbours' counts and shares take in part of that weight."]}, "run_times": {"this_property": ["Our DFT code, r²SCAN single point with density of states (28 atoms, 140 k-points, 728-point k-mesh for the density of states): 2.9 min on 16 vCPUs (AMD EPYC)."]}}